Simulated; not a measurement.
{"formula": "C3H10N2O3", "space_group": "P2_1/c", "property": "relaxed structure and formation energy", "method": {"name": "r²SCAN+rVV10", "program": "dft", "known_error": "On molecular and organic crystals with hydrogen in our tests, none with a Hubbard U, it put 14 formation energies 0.1 eV per atom below their measured enthalpies, and made volumes 5% too small, on average. Its competing phases and elements may have used any of our builds. Put on one zero, their energies agreed within 0.13 meV per atom in nine of ten, but about one magnetic run in fifty ended in another state."}, "notes": ["The hull is built from a list of measured and predicted phases of these elements, in the same method. Most of those were relaxed by a learned potential and then loosely by DFT, which in a few left the potential's cell as it was.", "The formation energy leaves out zero-point energy, which matters with so much hydrogen, and in our tests those of compounds rich in N–H bonds lay 0.06 to 0.19 eV per atom below their measured enthalpies.", "The cohesive energy is relative to free atoms, and not to free molecules.", "An organic compound can lie far above the hull and still keep, since its bonds change only over high barriers.", "The groups are judged by their atoms' distances, and leave out bonds to metals.", "A label such as C1 counts that element's sites, in the structure's order.", "The formation energy is relative to graphite, H₂ molecules, O₂ molecules and N₂ molecules.", "Our list of phases has no other structure of this formula, so none was compared.", "In a crystal of molecules, the gap in r²SCAN+rVV10 was typically 35 to 45% narrower than by G₀W₀ in our tests."], "structure": {"cell": {"a": 7.749, "b": 8.666, "c": 8.059, "beta": 98.96}, "sites": [["C", "4e", 0.1197, 0.009, 0.2475], ["C", "4e", 0.1521, 0.8372, 0.2278], ["C", "4e", 0.3187, 0.0993, 0.4975], ["H", "4e", 0.0116, 0.0205, 0.3185], ["H", "4e", 0.0442, 0.7122, 0.6407], ["H", "4e", 0.0806, 0.0595, 0.1235], ["H", "4e", 0.1593, 0.7231, 0.8473], ["H", "4e", 0.2881, 0.0256, 0.794], ["H", "4e", 0.3206, 0.1762, 0.2576], ["H", "4e", 0.3191, 0.6944, 0.1211], ["H", "4e", 0.3285, 0.6179, 0.5628], ["H", "4e", 0.354, 0.1205, 0.9614], ["H", "4e", 0.4232, 0.6779, 0.7586], ["O", "4e", 0.2535, 0.5003, 0.0846], ["O", "4e", 0.2932, 0.0263, 0.9173], ["O", "4e", 0.4258, 0.2045, 0.5586], ["N", "4e", 0.2705, 0.0954, 0.3274], ["N", "4e", 0.3176, 0.6925, 0.6625]], "relaxed_in": "r²SCAN+rVV10", "before_relaxation": {"source": "a measured one from the Crystallography Open Database", "space_group": "P2_1/c", "cell": {"a": 8.03, "b": 8.784, "c": 8.175, "beta": 98.89}, "sites": [["C", "4e", 0.1254, 0.0015, 0.2565], ["C", "4e", 0.1642, 0.8339, 0.2368], ["C", "4e", 0.3159, 0.0951, 0.5026], ["H", "4e", 0.034, 0.0102, 0.321], ["H", "4e", 0.0729, 0.7126, 0.662], ["H", "4e", 0.0862, 0.044, 0.1479], ["H", "4e", 0.1709, 0.7161, 0.8434], ["H", "4e", 0.288, 0.028, 0.826], ["H", "4e", 0.3216, 0.1453, 0.2743], ["H", "4e", 0.3288, 0.7145, 0.1356], ["H", "4e", 0.3303, 0.626, 0.5886], ["H", "4e", 0.344, 0.109, 0.966], ["H", "4e", 0.411, 0.6736, 0.752], ["O", "4e", 0.2573, 0.5045, 0.089], ["O", "4e", 0.2949, 0.0256, 0.9224], ["O", "4e", 0.4174, 0.2002, 0.56], ["N", "4e", 0.2665, 0.0915, 0.3357], ["N", "4e", 0.3246, 0.6902, 0.6717]]}}, "values": {"formation_energy_eV_per_atom": -0.602, "energy_above_hull_meV_per_atom": 64, "cohesive_energy_eV_per_atom": 4.19, "band_gap_eV": 5.6, "gap_is_direct": false, "least_direct_gap_eV": 5.73, "density_g_per_cm3": 1.52, "volume_Å3_per_atom": 7.42, "magnetic_order": "none", "covalent_groups_of_non_metals_per_formula_unit": {"C3H8N2O2": 1, "H2O": 1}, "dimensions_of_bonding": 0, "is_polar": false, "nearest_neighbours_Å": {"H–O": 0.98, "H–N": 1.01, "C–H": 1.09, "C–O": 1.27}, "neighbours": {"C1 and C2": "2 H at 1.09 Å (108 to 109° apart), 1 N at 1.45 to 1.48 Å and 1 C at 1.52 Å (N–C–C 112 to 115°)", "C3": "2 O at 1.27 and 1.28 Å and 1 N at 1.36 Å", "H1, H2, H3 and H4": "1 C at 1.09 Å", "H5": "1 O at 0.99 Å, facing 1 O at 1.68 Å (O–H···O 170°)", "H6": "1 N at 1.01 Å, facing 1 O at 2.17 Å (N–H···O 164°)", "H7": "1 N at 1.04 Å, facing 1 O at 1.77 Å (N–H···O 159°)", "H8 and H10": "1 N at 1.04 Å, facing 1 O at 1.71 to 1.75 Å (N–H···O 163°)", "H9": "1 O at 0.98 Å, facing 1 O at 1.76 Å (O–H···O 169°)", "O1 and O3": "1 C at 1.27 to 1.28 Å", "O2": "2 H at 0.98 and 0.99 Å (108° apart)", "N1": "1 H at 1.01 Å and 2 C at 1.36 and 1.45 Å (C–N–C 122°)", "N2": "3 H at 1.04 Å and 1 C at 1.48 Å"}, "lowest_mixture_of_other_formulas": [{"formula": "(NH4)2CO3·H2O", "space_group": "Pnma", "share_of_atoms": 0.472, "formation_energy_eV_per_atom": -0.855, "structure_is_from": "OQMD"}, {"formula": "NH3·H2O", "space_group": "Pbca", "share_of_atoms": 0.389, "formation_energy_eV_per_atom": -0.675}, {"formula": "C", "share_of_atoms": 0.139}], "energy_above_that_mixture_meV_per_atom": 64}, "measured": ["Measured at an unlisted temperature: a = 8.030 Å, b = 8.784 Å, c = 8.175 Å and β = 98.89° (Shao and Wang, Acta Crystallographica E, 2011; COD 2232867). The relaxed volume is 6.2% smaller. In the measured cell, the relaxed fractional coordinates put every atom but H within 0.12 Å of its measured place, and every H within 0.31 Å. A measured place of H is often rough, above all where it was found with X-rays, which hardly see H and put it too near the atom that it is bonded to.", "Measured: volume 7.91 Å³/atom (293 K, diffraction)."], "notes_on_the_results": {"notes": ["DFT reaches this structure both by itself and after a learned potential has taken the relaxation's first steps. No distortion of lower symmetry was looked for, except any that an order of spins or orbitals brings, so the crystal may be unstable against one.", "Its volume ends 6% smaller than in the measured structure from which it began. The calculation leaves out thermal and zero-point expansion.", "The strongest bonds, judged by their lengths, form separate C₃H₈O₂N₂ and H₂O groups, and the shortest contact between those is H–O at 1.68 Å. Between atoms other than H it is O–O at 2.66 Å.", "The relaxed crystal is itself among the listed phases, and the Materials Project or the COD lists a sample in its space group.", "No moments survive from a start with parallel spins.", "The band gap is indirect, from the zone-boundary point k = (0.5, 0.5, −0.5) to Γ. The least direct gap lies at Γ. Here k is in the reciprocal axes of the conventional cell."]}, "run_times": {"relaxation_and_ground_state": ["The learned potential PET-MAD, first guess at the structure, which DFT may not use (72 atoms): 40 s on 4 vCPUs (Intel Xeon).", "r²SCAN+rVV10 single point, 2 runs (72 atoms, 3×3×3 k-mesh, spin-polarised): 9 to 15 s each on 16 vCPUs (AMD EPYC).", "r²SCAN+rVV10 relaxation, 4 runs (72 atoms): from 11 s (16 k-points, 3 steps) to 27 s (3×3×3 k-mesh, 13 steps) on 16 vCPUs, summing to 81 s.", "r²SCAN+rVV10 single point with band energies, 2 runs (72 atoms, 3×3×3 k-mesh): 10 s (bands at 10 k-points) and 17 s (bands at 54 k-points) on 16 vCPUs (AMD EPYC).", "Together these used 38 vCPU-minutes."]}}